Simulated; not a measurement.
{"formula": "La3NSe2", "space_group": "C2/c", "property": "Bader charges", "method": {"name": "r²SCAN+rVV10, with Bader's analysis of the density", "program": "our DFT code", "known_error": "In our tests on over 100 crystals, our DFT code's and VASP's mean charges of an element differed by 0.01 e in the median, and by about 0.3 e at most, in perchlorates, where our DFT code's match a calculation with all the electrons."}, "notes": ["Sites are numbered by element in the order of the structure's list, and are given only where an element's atoms differ by 0.05 e or more.", "A Bader charge is not an oxidation state: in a salt it's usually smaller, and in an alloy it also counts how the atoms share the space.", "Our own script averages the atoms' charges, and gives any maximum of the density on a bond between two like atoms of a non-metal or metalloid to those atoms.", "Electrons between the atoms, as in an electride, count as an atom's unless the density has a maximum there.", "The remaining notes are on the crystal's structure and ground state.", "The crystal's structure is within 0.1 Å of space group Immm."], "structure": {"cell": {"a": 13.361, "b": 5.893, "c": 7.866, "beta": 107.12}, "sites": [["La", "4e", 0, 0.0008, 0.25], ["La", "8f", 0.1344, 0.5, 0.5673], ["N", "4e", 0, 0.4986, 0.25], ["Se", "8f", 0.1782, 0, 0.0892]], "relaxed_in": "r²SCAN+rVV10", "starting_structure": "a calculated one from the Alexandria database"}, "values": {"mean_charges_e": {"La": 1.56, "N": -1.87, "Se": -1.41}, "charges_of_unlike_sites_e": {"La1": 1.44, "La2": 1.63}, "mean_basin_volumes_Å3": {"La": 22.6, "N": 18.9, "Se": 30.6}}, "ground_state": {"method": "r²SCAN+rVV10", "program": "our DFT code", "energy_above_hull_meV_per_atom": 77, "magnetic_order": "none"}, "run_times": {"this_property": ["Our DFT code, r²SCAN+rVV10 single point with Bader charges (12 atoms, 300 k-points): 30 s on 16 vCPUs (AMD EPYC)."]}}